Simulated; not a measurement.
{"series": "interstitial O beside site 166 in a stack of amorphous HfO₂ on monolayer MoS₂, and in stacks of the same bonding, by the sheet's metal", "what_changes": "the sheet's metal", "about": "These values are gathered from the members' own records, and the series may have further members that aren't given here. A pair of members is compared in the methods that have both. The methods disagree on it if two put it in opposite orders, each by more than any stated margin, and it's otherwise too close to tell if one is within that margin. Signs are counted likewise. A percentage is null where the mean size is within the margin. Agreement between methods doesn't show that they're right.", "quantities": [{"quantity": "the formation energy of charge 0, in eV, with atoms exchanged with their elements", "methods_and_checks": ["Plane-wave PAW DFT, with waves that fade out about a cutoff of 510 eV and end at 561, the one k-point (¼, ¼, ¼) and 0.01 eV of Gaussian smearing. The meta-GGA r²SCAN and the screened hybrid HSE06 each relaxed all the atoms, at a fixed lattice. In this stack r²SCAN has rVV10 and HSE06 has D3(BJ), and the others have no dispersion. In the model that corrects for periodic images, the sheet has its bulk crystal's permittivities over one layer's spacing, and a further 0.6 Å of vacuum, with smoothed edges, parts it from the insulator on each side. That width was fitted to the far atoms' potentials in 58 charged states of such stacks with glasses, and in five with h-BN. Each cell is a periodic stack of 200 to 350 atoms or so, and a charge's images are corrected for in a model of layered dielectrics. Each charge has the lowest form that a search found near that site with the charge kept at the defect. Where a level lies outside the stack's gap, one of its charges is only metastable, and may lie several eV over a form that gives its carrier to the bands. A layer's band edges are calculated apart, in the same functional on a k-mesh, and lined up by the potential at its inner atoms. They are the bulk material's, and lack a thin layer's confinement, though a monolayer's are those of the lone sheet. A crystal's have r²SCAN's shift from spin–orbit coupling, which nothing else has, and a glass's lie in the tails of its bands. Against 10 measured levels of dangling bonds at Si and SiC under SiO₂, HSE06 was 0.58 eV off on average (28% of the gap). That failed our check, as it did no better between like cases than predicting no change. On Si its +1/0 levels were on average 0.31 eV too low (28%), and its 0/−1 levels 0.13 eV too high (12%). On SiC those of a C adatom over a second-layer C, which may not be the measured centre, were 2.01 eV too high (62%). Against 46 measured levels of main-group defects in bulk crystals, placed in the middle of such stacks' channels, HSE06 gave a value for 43, and was 0.13 eV off on average (7% of the gap). That missed our marks, but beat predicting no change between like cases. Against 24 measured levels of transition metals placed likewise, HSE06 was 0.18 eV off on average (13% of the gap). That passed our check. Against 9 measured levels in insulators, which are less surely assigned, HSE06 gave a value for 7, and was 0.54 eV off on average (8% of the insulator's calculated gap), mostly too low. That missed our marks, but beat predicting no change between like cases. Against 36 measured valence offsets at insulators, HSE06 was 0.73 eV off on average (36% of their size), mostly too low. That missed our marks, but beat predicting no change between like cases. HSE06's isotropic hyperfine couplings were a median of 22% from 9 measured ones. That missed our marks, but beat predicting no change between like cases."], "members": [{"member": "Mo: interstitial O, 0.4 Å into the monolayer MoS₂ from interface 1, monolayer MoS₂ under amorphous HfO₂ (started beside O166), from the valence edge of monolayer MoS₂", "note": "In HSE06's charge 0 the stack has rebonded well beyond the defect, and an atom over 5 Å away has moved by over 1 Å. Its energy and levels include that rearrangement. In HSE06's charge 0 the whole sheet has slid along the film, as only so small a cell allows. That is in its energy. In HSE06's charge +1 and 0 the added atom has displaced one of the stack's own, which leaves O166 or O128 as the interstitial. In HSE06's charge 0 the atoms that have moved or rebonded reach nearly or right across the cell, so that form may need its own periodic images. ", "HSE06": -0.75, "HISS": -0.64, "r²SCAN": -0.79}, {"member": "W: interstitial O, 0.3 Å into the monolayer WS₂ from interface 1, monolayer WS₂ under amorphous HfO₂ (started beside O166), from the valence edge of monolayer WS₂", "note": "In charge −2 the atoms ended in different forms in HSE06 and r²SCAN, so part of their difference is one of structure. In HSE06's charge 0 the stack has rebonded well beyond the defect, and an atom over 5 Å away has moved by over 1 Å. Its energy and levels include that rearrangement. In HSE06's charge 0 the whole sheet has slid along the film, as only so small a cell allows. That is in its energy. In HSE06's charge +1 and 0 the added atom has displaced one of the stack's own, which leaves O166 or O128 as the interstitial. In HSE06's charge 0 the atoms that have moved or rebonded reach nearly or right across the cell, so that form may need its own periodic images. ", "HISS": -0.56, "r²SCAN": -0.73}]}, {"quantity": "the formation energy of charge +1, in eV, with atoms exchanged with their elements and the Fermi level at the valence edge that each member names", "methods_and_checks": ["Plane-wave PAW DFT, with waves that fade out about a cutoff of 510 eV and end at 561, the one k-point (¼, ¼, ¼) and 0.01 eV of Gaussian smearing. The meta-GGA r²SCAN and the screened hybrid HSE06 each relaxed all the atoms, at a fixed lattice. In this stack r²SCAN has rVV10 and HSE06 has D3(BJ), and the others have no dispersion. In the model that corrects for periodic images, the sheet has its bulk crystal's permittivities over one layer's spacing, and a further 0.6 Å of vacuum, with smoothed edges, parts it from the insulator on each side. That width was fitted to the far atoms' potentials in 58 charged states of such stacks with glasses, and in five with h-BN. Each cell is a periodic stack of 200 to 350 atoms or so, and a charge's images are corrected for in a model of layered dielectrics. Each charge has the lowest form that a search found near that site with the charge kept at the defect. Where a level lies outside the stack's gap, one of its charges is only metastable, and may lie several eV over a form that gives its carrier to the bands. A layer's band edges are calculated apart, in the same functional on a k-mesh, and lined up by the potential at its inner atoms. They are the bulk material's, and lack a thin layer's confinement, though a monolayer's are those of the lone sheet. A crystal's have r²SCAN's shift from spin–orbit coupling, which nothing else has, and a glass's lie in the tails of its bands. Against 10 measured levels of dangling bonds at Si and SiC under SiO₂, HSE06 was 0.58 eV off on average (28% of the gap). That failed our check, as it did no better between like cases than predicting no change. On Si its +1/0 levels were on average 0.31 eV too low (28%), and its 0/−1 levels 0.13 eV too high (12%). On SiC those of a C adatom over a second-layer C, which may not be the measured centre, were 2.01 eV too high (62%). Against 46 measured levels of main-group defects in bulk crystals, placed in the middle of such stacks' channels, HSE06 gave a value for 43, and was 0.13 eV off on average (7% of the gap). That missed our marks, but beat predicting no change between like cases. Against 24 measured levels of transition metals placed likewise, HSE06 was 0.18 eV off on average (13% of the gap). That passed our check. Against 9 measured levels in insulators, which are less surely assigned, HSE06 gave a value for 7, and was 0.54 eV off on average (8% of the insulator's calculated gap), mostly too low. That missed our marks, but beat predicting no change between like cases. Against 36 measured valence offsets at insulators, HSE06 was 0.73 eV off on average (36% of their size), mostly too low. That missed our marks, but beat predicting no change between like cases. HSE06's isotropic hyperfine couplings were a median of 22% from 9 measured ones. That missed our marks, but beat predicting no change between like cases."], "members": [{"member": "Mo: interstitial O, 1.1 Å into the amorphous HfO₂ from interface 1, monolayer MoS₂ under amorphous HfO₂ (started beside O166), from the valence edge of monolayer MoS₂", "note": "In HSE06's charge 0 the stack has rebonded well beyond the defect, and an atom over 5 Å away has moved by over 1 Å. Its energy and levels include that rearrangement. In HSE06's charge 0 the whole sheet has slid along the film, as only so small a cell allows. That is in its energy. In HSE06's charge +1 and 0 the added atom has displaced one of the stack's own, which leaves O166 or O128 as the interstitial. In HSE06's charge 0 the atoms that have moved or rebonded reach nearly or right across the cell, so that form may need its own periodic images. ", "HSE06": -0.15, "HISS": -0.11, "r²SCAN": 0.13}, {"member": "W: interstitial O, 1.1 Å into the amorphous HfO₂ from interface 1, monolayer WS₂ under amorphous HfO₂ (started beside O166), from the valence edge of monolayer WS₂", "note": "In charge −2 the atoms ended in different forms in HSE06 and r²SCAN, so part of their difference is one of structure. In HSE06's charge 0 the stack has rebonded well beyond the defect, and an atom over 5 Å away has moved by over 1 Å. Its energy and levels include that rearrangement. In HSE06's charge 0 the whole sheet has slid along the film, as only so small a cell allows. That is in its energy. In HSE06's charge +1 and 0 the added atom has displaced one of the stack's own, which leaves O166 or O128 as the interstitial. In HSE06's charge 0 the atoms that have moved or rebonded reach nearly or right across the cell, so that form may need its own periodic images. ", "HSE06": 0.29, "HISS": 0.35, "r²SCAN": 0.49}], "agreement": {"margin": 0.05, "all methods": {"on_each_member's_sign": {"agree": 1, "disagree": 1}, "on_each_pair's_order": {"agree": 1, "disagree": 0}}, "HISS against HSE06": {"on_each_member's_sign": {"agree": 2, "disagree": 0}, "on_each_pair's_order": {"agree": 1, "disagree": 0}, "mean_difference": 0.05, "mean_absolute_difference_as_percent_of_the_mean_size": 22.7, "mean_absolute_difference_in_changes_between_members_as_percent_of_their_mean_size": 4.5}, "r²SCAN against HSE06": {"on_each_member's_sign": {"agree": 1, "disagree": 1}, "on_each_pair's_order": {"agree": 1, "disagree": 0}, "mean_absolute_difference_as_percent_of_the_mean_size": 109.1, "mean_absolute_difference_in_changes_between_members_as_percent_of_their_mean_size": 18.2}}}, {"quantity": "the formation energy of charge −2, in eV, with atoms exchanged with their elements and the Fermi level at the valence edge that each member names", "methods_and_checks": ["Plane-wave PAW DFT, with waves that fade out about a cutoff of 510 eV and end at 561, the one k-point (¼, ¼, ¼) and 0.01 eV of Gaussian smearing. The meta-GGA r²SCAN and the screened hybrid HSE06 each relaxed all the atoms, at a fixed lattice. In this stack r²SCAN has rVV10 and HSE06 has D3(BJ), and the others have no dispersion. In the model that corrects for periodic images, the sheet has its bulk crystal's permittivities over one layer's spacing, and a further 0.6 Å of vacuum, with smoothed edges, parts it from the insulator on each side. That width was fitted to the far atoms' potentials in 58 charged states of such stacks with glasses, and in five with h-BN. Each cell is a periodic stack of 200 to 350 atoms or so, and a charge's images are corrected for in a model of layered dielectrics. Each charge has the lowest form that a search found near that site with the charge kept at the defect. Where a level lies outside the stack's gap, one of its charges is only metastable, and may lie several eV over a form that gives its carrier to the bands. A layer's band edges are calculated apart, in the same functional on a k-mesh, and lined up by the potential at its inner atoms. They are the bulk material's, and lack a thin layer's confinement, though a monolayer's are those of the lone sheet. A crystal's have r²SCAN's shift from spin–orbit coupling, which nothing else has, and a glass's lie in the tails of its bands. Against 10 measured levels of dangling bonds at Si and SiC under SiO₂, HSE06 was 0.58 eV off on average (28% of the gap). That failed our check, as it did no better between like cases than predicting no change. On Si its +1/0 levels were on average 0.31 eV too low (28%), and its 0/−1 levels 0.13 eV too high (12%). On SiC those of a C adatom over a second-layer C, which may not be the measured centre, were 2.01 eV too high (62%). Against 46 measured levels of main-group defects in bulk crystals, placed in the middle of such stacks' channels, HSE06 gave a value for 43, and was 0.13 eV off on average (7% of the gap). That missed our marks, but beat predicting no change between like cases. Against 24 measured levels of transition metals placed likewise, HSE06 was 0.18 eV off on average (13% of the gap). That passed our check. Against 9 measured levels in insulators, which are less surely assigned, HSE06 gave a value for 7, and was 0.54 eV off on average (8% of the insulator's calculated gap), mostly too low. That missed our marks, but beat predicting no change between like cases. Against 36 measured valence offsets at insulators, HSE06 was 0.73 eV off on average (36% of their size), mostly too low. That missed our marks, but beat predicting no change between like cases. HSE06's isotropic hyperfine couplings were a median of 22% from 9 measured ones. That missed our marks, but beat predicting no change between like cases."], "members": [{"member": "Mo: interstitial O, 3.3 Å into the amorphous HfO₂ from interface 1, monolayer MoS₂ under amorphous HfO₂ (started beside O166), from the valence edge of monolayer MoS₂", "note": "In HSE06's charge 0 the stack has rebonded well beyond the defect, and an atom over 5 Å away has moved by over 1 Å. Its energy and levels include that rearrangement. In HSE06's charge 0 the whole sheet has slid along the film, as only so small a cell allows. That is in its energy. In HSE06's charge +1 and 0 the added atom has displaced one of the stack's own, which leaves O166 or O128 as the interstitial. In HSE06's charge 0 the atoms that have moved or rebonded reach nearly or right across the cell, so that form may need its own periodic images. ", "HSE06": 2.89, "HISS": 3.26, "r²SCAN": 1.91}, {"member": "W: interstitial O, 3.4 Å into the amorphous HfO₂ from interface 1, monolayer WS₂ under amorphous HfO₂ (started beside O166), from the valence edge of monolayer WS₂", "note": "In charge −2 the atoms ended in different forms in HSE06 and r²SCAN, so part of their difference is one of structure. In HSE06's charge 0 the stack has rebonded well beyond the defect, and an atom over 5 Å away has moved by over 1 Å. Its energy and levels include that rearrangement. In HSE06's charge 0 the whole sheet has slid along the film, as only so small a cell allows. That is in its energy. In HSE06's charge +1 and 0 the added atom has displaced one of the stack's own, which leaves O166 or O128 as the interstitial. In HSE06's charge 0 the atoms that have moved or rebonded reach nearly or right across the cell, so that form may need its own periodic images. ", "HSE06": 2.02, "r²SCAN": 1.15}]}, {"quantity": "the formation energy of charge −1, in eV, with atoms exchanged with their elements and the Fermi level at the valence edge that each member names", "methods_and_checks": ["Plane-wave PAW DFT, with waves that fade out about a cutoff of 510 eV and end at 561, the one k-point (¼, ¼, ¼) and 0.01 eV of Gaussian smearing. The meta-GGA r²SCAN and the screened hybrid HSE06 each relaxed all the atoms, at a fixed lattice. In this stack r²SCAN has rVV10 and HSE06 has D3(BJ), and the others have no dispersion. In the model that corrects for periodic images, the sheet has its bulk crystal's permittivities over one layer's spacing, and a further 0.6 Å of vacuum, with smoothed edges, parts it from the insulator on each side. That width was fitted to the far atoms' potentials in 58 charged states of such stacks with glasses, and in five with h-BN. Each cell is a periodic stack of 200 to 350 atoms or so, and a charge's images are corrected for in a model of layered dielectrics. Each charge has the lowest form that a search found near that site with the charge kept at the defect. Where a level lies outside the stack's gap, one of its charges is only metastable, and may lie several eV over a form that gives its carrier to the bands. A layer's band edges are calculated apart, in the same functional on a k-mesh, and lined up by the potential at its inner atoms. They are the bulk material's, and lack a thin layer's confinement, though a monolayer's are those of the lone sheet. A crystal's have r²SCAN's shift from spin–orbit coupling, which nothing else has, and a glass's lie in the tails of its bands. Against 10 measured levels of dangling bonds at Si and SiC under SiO₂, HSE06 was 0.58 eV off on average (28% of the gap). That failed our check, as it did no better between like cases than predicting no change. On Si its +1/0 levels were on average 0.31 eV too low (28%), and its 0/−1 levels 0.13 eV too high (12%). On SiC those of a C adatom over a second-layer C, which may not be the measured centre, were 2.01 eV too high (62%). Against 46 measured levels of main-group defects in bulk crystals, placed in the middle of such stacks' channels, HSE06 gave a value for 43, and was 0.13 eV off on average (7% of the gap). That missed our marks, but beat predicting no change between like cases. Against 24 measured levels of transition metals placed likewise, HSE06 was 0.18 eV off on average (13% of the gap). That passed our check. Against 9 measured levels in insulators, which are less surely assigned, HSE06 gave a value for 7, and was 0.54 eV off on average (8% of the insulator's calculated gap), mostly too low. That missed our marks, but beat predicting no change between like cases. Against 36 measured valence offsets at insulators, HSE06 was 0.73 eV off on average (36% of their size), mostly too low. That missed our marks, but beat predicting no change between like cases. HSE06's isotropic hyperfine couplings were a median of 22% from 9 measured ones. That missed our marks, but beat predicting no change between like cases."], "members": [{"member": "Mo: interstitial O, 3.4 Å into the amorphous HfO₂ from interface 1, monolayer MoS₂ under amorphous HfO₂ (started beside O166), from the valence edge of monolayer MoS₂", "note": "In HSE06's charge 0 the stack has rebonded well beyond the defect, and an atom over 5 Å away has moved by over 1 Å. Its energy and levels include that rearrangement. In HSE06's charge 0 the whole sheet has slid along the film, as only so small a cell allows. That is in its energy. In HSE06's charge +1 and 0 the added atom has displaced one of the stack's own, which leaves O166 or O128 as the interstitial. In HSE06's charge 0 the atoms that have moved or rebonded reach nearly or right across the cell, so that form may need its own periodic images. ", "HISS": 2.54}, {"member": "W: interstitial O, 3.4 Å into the amorphous HfO₂ from interface 1, monolayer WS₂ under amorphous HfO₂ (started beside O166), from the valence edge of monolayer WS₂", "note": "In charge −2 the atoms ended in different forms in HSE06 and r²SCAN, so part of their difference is one of structure. In HSE06's charge 0 the stack has rebonded well beyond the defect, and an atom over 5 Å away has moved by over 1 Å. Its energy and levels include that rearrangement. In HSE06's charge 0 the whole sheet has slid along the film, as only so small a cell allows. That is in its energy. In HSE06's charge +1 and 0 the added atom has displaced one of the stack's own, which leaves O166 or O128 as the interstitial. In HSE06's charge 0 the atoms that have moved or rebonded reach nearly or right across the cell, so that form may need its own periodic images. "}]}, {"quantity": "the level +1/0, in eV over the valence edge that each member names", "methods_and_checks": ["Plane-wave PAW DFT, with waves that fade out about a cutoff of 510 eV and end at 561, the one k-point (¼, ¼, ¼) and 0.01 eV of Gaussian smearing. The meta-GGA r²SCAN and the screened hybrid HSE06 each relaxed all the atoms, at a fixed lattice. In this stack r²SCAN has rVV10 and HSE06 has D3(BJ), and the others have no dispersion. In the model that corrects for periodic images, the sheet has its bulk crystal's permittivities over one layer's spacing, and a further 0.6 Å of vacuum, with smoothed edges, parts it from the insulator on each side. That width was fitted to the far atoms' potentials in 58 charged states of such stacks with glasses, and in five with h-BN. Each cell is a periodic stack of 200 to 350 atoms or so, and a charge's images are corrected for in a model of layered dielectrics. Each charge has the lowest form that a search found near that site with the charge kept at the defect. Where a level lies outside the stack's gap, one of its charges is only metastable, and may lie several eV over a form that gives its carrier to the bands. A layer's band edges are calculated apart, in the same functional on a k-mesh, and lined up by the potential at its inner atoms. They are the bulk material's, and lack a thin layer's confinement, though a monolayer's are those of the lone sheet. A crystal's have r²SCAN's shift from spin–orbit coupling, which nothing else has, and a glass's lie in the tails of its bands. Against 10 measured levels of dangling bonds at Si and SiC under SiO₂, HSE06 was 0.58 eV off on average (28% of the gap). That failed our check, as it did no better between like cases than predicting no change. On Si its +1/0 levels were on average 0.31 eV too low (28%), and its 0/−1 levels 0.13 eV too high (12%). On SiC those of a C adatom over a second-layer C, which may not be the measured centre, were 2.01 eV too high (62%). Against 46 measured levels of main-group defects in bulk crystals, placed in the middle of such stacks' channels, HSE06 gave a value for 43, and was 0.13 eV off on average (7% of the gap). That missed our marks, but beat predicting no change between like cases. Against 24 measured levels of transition metals placed likewise, HSE06 was 0.18 eV off on average (13% of the gap). That passed our check. Against 9 measured levels in insulators, which are less surely assigned, HSE06 gave a value for 7, and was 0.54 eV off on average (8% of the insulator's calculated gap), mostly too low. That missed our marks, but beat predicting no change between like cases. Against 36 measured valence offsets at insulators, HSE06 was 0.73 eV off on average (36% of their size), mostly too low. That missed our marks, but beat predicting no change between like cases. HSE06's isotropic hyperfine couplings were a median of 22% from 9 measured ones. That missed our marks, but beat predicting no change between like cases."], "members": [{"member": "Mo: interstitial O, in charge +1, 1.1 Å into the amorphous HfO₂ from interface 1, monolayer MoS₂ under amorphous HfO₂; in charge 0, 0.4 Å into the monolayer MoS₂ from interface 1, monolayer MoS₂ under amorphous HfO₂ (started beside O166), from the valence edge of monolayer MoS₂", "note": "In HSE06's charge 0 the stack has rebonded well beyond the defect, and an atom over 5 Å away has moved by over 1 Å. Its energy and levels include that rearrangement. In HSE06's charge 0 the whole sheet has slid along the film, as only so small a cell allows. That is in its energy. In HSE06's charge +1 and 0 the added atom has displaced one of the stack's own, which leaves O166 or O128 as the interstitial. In HSE06's charge 0 the atoms that have moved or rebonded reach nearly or right across the cell, so that form may need its own periodic images. ", "HSE06": -0.6, "HISS": -0.53, "TASK": -1.16, "r²SCAN": -0.92}, {"member": "W: interstitial O, in charge +1, 1.1 Å into the amorphous HfO₂ from interface 1, monolayer WS₂ under amorphous HfO₂; in charge 0, 0.3 Å into the monolayer WS₂ from interface 1, monolayer WS₂ under amorphous HfO₂ (started beside O166), from the valence edge of monolayer WS₂", "note": "In charge −2 the atoms ended in different forms in HSE06 and r²SCAN, so part of their difference is one of structure. In HSE06's charge 0 the stack has rebonded well beyond the defect, and an atom over 5 Å away has moved by over 1 Å. Its energy and levels include that rearrangement. In HSE06's charge 0 the whole sheet has slid along the film, as only so small a cell allows. That is in its energy. In HSE06's charge +1 and 0 the added atom has displaced one of the stack's own, which leaves O166 or O128 as the interstitial. In HSE06's charge 0 the atoms that have moved or rebonded reach nearly or right across the cell, so that form may need its own periodic images. ", "HSE06": -0.96, "HISS": -0.91, "r²SCAN": -1.23}]}, {"quantity": "the level 0/−1, in eV over the valence edge that each member names", "methods_and_checks": ["Plane-wave PAW DFT, with waves that fade out about a cutoff of 510 eV and end at 561, the one k-point (¼, ¼, ¼) and 0.01 eV of Gaussian smearing. The meta-GGA r²SCAN and the screened hybrid HSE06 each relaxed all the atoms, at a fixed lattice. In this stack r²SCAN has rVV10 and HSE06 has D3(BJ), and the others have no dispersion. In the model that corrects for periodic images, the sheet has its bulk crystal's permittivities over one layer's spacing, and a further 0.6 Å of vacuum, with smoothed edges, parts it from the insulator on each side. That width was fitted to the far atoms' potentials in 58 charged states of such stacks with glasses, and in five with h-BN. Each cell is a periodic stack of 200 to 350 atoms or so, and a charge's images are corrected for in a model of layered dielectrics. Each charge has the lowest form that a search found near that site with the charge kept at the defect. Where a level lies outside the stack's gap, one of its charges is only metastable, and may lie several eV over a form that gives its carrier to the bands. A layer's band edges are calculated apart, in the same functional on a k-mesh, and lined up by the potential at its inner atoms. They are the bulk material's, and lack a thin layer's confinement, though a monolayer's are those of the lone sheet. A crystal's have r²SCAN's shift from spin–orbit coupling, which nothing else has, and a glass's lie in the tails of its bands. Against 10 measured levels of dangling bonds at Si and SiC under SiO₂, HSE06 was 0.58 eV off on average (28% of the gap). That failed our check, as it did no better between like cases than predicting no change. On Si its +1/0 levels were on average 0.31 eV too low (28%), and its 0/−1 levels 0.13 eV too high (12%). On SiC those of a C adatom over a second-layer C, which may not be the measured centre, were 2.01 eV too high (62%). Against 46 measured levels of main-group defects in bulk crystals, placed in the middle of such stacks' channels, HSE06 gave a value for 43, and was 0.13 eV off on average (7% of the gap). That missed our marks, but beat predicting no change between like cases. Against 24 measured levels of transition metals placed likewise, HSE06 was 0.18 eV off on average (13% of the gap). That passed our check. Against 9 measured levels in insulators, which are less surely assigned, HSE06 gave a value for 7, and was 0.54 eV off on average (8% of the insulator's calculated gap), mostly too low. That missed our marks, but beat predicting no change between like cases. Against 36 measured valence offsets at insulators, HSE06 was 0.73 eV off on average (36% of their size), mostly too low. That missed our marks, but beat predicting no change between like cases. HSE06's isotropic hyperfine couplings were a median of 22% from 9 measured ones. That missed our marks, but beat predicting no change between like cases."], "members": [{"member": "Mo: interstitial O, in charge 0, 0.4 Å into the monolayer MoS₂ from interface 1, monolayer MoS₂ under amorphous HfO₂; in charge −1, 3.4 Å into the amorphous HfO₂ from interface 1, monolayer MoS₂ under amorphous HfO₂ (started beside O166), from the valence edge of monolayer MoS₂", "note": "In HSE06 these two charges are never the lowest together. In HSE06's charge 0 the stack has rebonded well beyond the defect, and an atom over 5 Å away has moved by over 1 Å. Its energy and levels include that rearrangement. In HSE06's charge 0 the whole sheet has slid along the film, as only so small a cell allows. That is in its energy. In HSE06's charge +1 and 0 the added atom has displaced one of the stack's own, which leaves O166 or O128 as the interstitial. In HSE06's charge 0 the atoms that have moved or rebonded reach nearly or right across the cell, so that form may need its own periodic images. ", "HISS": 3.17}, {"member": "W: interstitial O, in charge 0, 0.3 Å into the monolayer WS₂ from interface 1, monolayer WS₂ under amorphous HfO₂; in charge −1, 3.4 Å into the amorphous HfO₂ from interface 1, monolayer WS₂ under amorphous HfO₂ (started beside O166), from the valence edge of monolayer WS₂", "note": "In HSE06 these two charges are never the lowest together. In charge −2 the atoms ended in different forms in HSE06 and r²SCAN, so part of their difference is one of structure. In HSE06's charge 0 the stack has rebonded well beyond the defect, and an atom over 5 Å away has moved by over 1 Å. Its energy and levels include that rearrangement. In HSE06's charge 0 the whole sheet has slid along the film, as only so small a cell allows. That is in its energy. In HSE06's charge +1 and 0 the added atom has displaced one of the stack's own, which leaves O166 or O128 as the interstitial. In HSE06's charge 0 the atoms that have moved or rebonded reach nearly or right across the cell, so that form may need its own periodic images. "}]}, {"quantity": "the level 0/−2, in eV over the valence edge that each member names", "methods_and_checks": ["Plane-wave PAW DFT, with waves that fade out about a cutoff of 510 eV and end at 561, the one k-point (¼, ¼, ¼) and 0.01 eV of Gaussian smearing. The meta-GGA r²SCAN and the screened hybrid HSE06 each relaxed all the atoms, at a fixed lattice. In this stack r²SCAN has rVV10 and HSE06 has D3(BJ), and the others have no dispersion. In the model that corrects for periodic images, the sheet has its bulk crystal's permittivities over one layer's spacing, and a further 0.6 Å of vacuum, with smoothed edges, parts it from the insulator on each side. That width was fitted to the far atoms' potentials in 58 charged states of such stacks with glasses, and in five with h-BN. Each cell is a periodic stack of 200 to 350 atoms or so, and a charge's images are corrected for in a model of layered dielectrics. Each charge has the lowest form that a search found near that site with the charge kept at the defect. Where a level lies outside the stack's gap, one of its charges is only metastable, and may lie several eV over a form that gives its carrier to the bands. A layer's band edges are calculated apart, in the same functional on a k-mesh, and lined up by the potential at its inner atoms. They are the bulk material's, and lack a thin layer's confinement, though a monolayer's are those of the lone sheet. A crystal's have r²SCAN's shift from spin–orbit coupling, which nothing else has, and a glass's lie in the tails of its bands. Against 10 measured levels of dangling bonds at Si and SiC under SiO₂, HSE06 was 0.58 eV off on average (28% of the gap). That failed our check, as it did no better between like cases than predicting no change. On Si its +1/0 levels were on average 0.31 eV too low (28%), and its 0/−1 levels 0.13 eV too high (12%). On SiC those of a C adatom over a second-layer C, which may not be the measured centre, were 2.01 eV too high (62%). Against 46 measured levels of main-group defects in bulk crystals, placed in the middle of such stacks' channels, HSE06 gave a value for 43, and was 0.13 eV off on average (7% of the gap). That missed our marks, but beat predicting no change between like cases. Against 24 measured levels of transition metals placed likewise, HSE06 was 0.18 eV off on average (13% of the gap). That passed our check. Against 9 measured levels in insulators, which are less surely assigned, HSE06 gave a value for 7, and was 0.54 eV off on average (8% of the insulator's calculated gap), mostly too low. That missed our marks, but beat predicting no change between like cases. Against 36 measured valence offsets at insulators, HSE06 was 0.73 eV off on average (36% of their size), mostly too low. That missed our marks, but beat predicting no change between like cases. HSE06's isotropic hyperfine couplings were a median of 22% from 9 measured ones. That missed our marks, but beat predicting no change between like cases."], "members": [{"member": "Mo: interstitial O, in charge 0, 0.4 Å into the monolayer MoS₂ from interface 1, monolayer MoS₂ under amorphous HfO₂; in charge −2, 3.3 Å into the amorphous HfO₂ from interface 1, monolayer MoS₂ under amorphous HfO₂ (started beside O166), from the valence edge of monolayer MoS₂", "note": "In HSE06's charge 0 the stack has rebonded well beyond the defect, and an atom over 5 Å away has moved by over 1 Å. Its energy and levels include that rearrangement. In HSE06's charge 0 the whole sheet has slid along the film, as only so small a cell allows. That is in its energy. In HSE06's charge +1 and 0 the added atom has displaced one of the stack's own, which leaves O166 or O128 as the interstitial. In HSE06's charge 0 the atoms that have moved or rebonded reach nearly or right across the cell, so that form may need its own periodic images. ", "HSE06": 1.82, "HISS": 1.95, "TASK": 1.59, "r²SCAN": 1.35}, {"member": "W: interstitial O, in charge 0, 0.3 Å into the monolayer WS₂ from interface 1, monolayer WS₂ under amorphous HfO₂; in charge −2, 3.4 Å into the amorphous HfO₂ from interface 1, monolayer WS₂ under amorphous HfO₂ (started beside O166), from the valence edge of monolayer WS₂", "note": "In charge −2 the atoms ended in different forms in HSE06 and r²SCAN, so part of their difference is one of structure. In HSE06's charge 0 the stack has rebonded well beyond the defect, and an atom over 5 Å away has moved by over 1 Å. Its energy and levels include that rearrangement. In HSE06's charge 0 the whole sheet has slid along the film, as only so small a cell allows. That is in its energy. In HSE06's charge +1 and 0 the added atom has displaced one of the stack's own, which leaves O166 or O128 as the interstitial. In HSE06's charge 0 the atoms that have moved or rebonded reach nearly or right across the cell, so that form may need its own periodic images. ", "HSE06": 1.34, "TASK": 1.21, "r²SCAN": 0.94}]}, {"quantity": "the level −1/−2, in eV over the valence edge that each member names", "methods_and_checks": ["Plane-wave PAW DFT, with waves that fade out about a cutoff of 510 eV and end at 561, the one k-point (¼, ¼, ¼) and 0.01 eV of Gaussian smearing. The meta-GGA r²SCAN and the screened hybrid HSE06 each relaxed all the atoms, at a fixed lattice. In this stack r²SCAN has rVV10 and HSE06 has D3(BJ), and the others have no dispersion. In the model that corrects for periodic images, the sheet has its bulk crystal's permittivities over one layer's spacing, and a further 0.6 Å of vacuum, with smoothed edges, parts it from the insulator on each side. That width was fitted to the far atoms' potentials in 58 charged states of such stacks with glasses, and in five with h-BN. Each cell is a periodic stack of 200 to 350 atoms or so, and a charge's images are corrected for in a model of layered dielectrics. Each charge has the lowest form that a search found near that site with the charge kept at the defect. Where a level lies outside the stack's gap, one of its charges is only metastable, and may lie several eV over a form that gives its carrier to the bands. A layer's band edges are calculated apart, in the same functional on a k-mesh, and lined up by the potential at its inner atoms. They are the bulk material's, and lack a thin layer's confinement, though a monolayer's are those of the lone sheet. A crystal's have r²SCAN's shift from spin–orbit coupling, which nothing else has, and a glass's lie in the tails of its bands. Against 10 measured levels of dangling bonds at Si and SiC under SiO₂, HSE06 was 0.58 eV off on average (28% of the gap). That failed our check, as it did no better between like cases than predicting no change. On Si its +1/0 levels were on average 0.31 eV too low (28%), and its 0/−1 levels 0.13 eV too high (12%). On SiC those of a C adatom over a second-layer C, which may not be the measured centre, were 2.01 eV too high (62%). Against 46 measured levels of main-group defects in bulk crystals, placed in the middle of such stacks' channels, HSE06 gave a value for 43, and was 0.13 eV off on average (7% of the gap). That missed our marks, but beat predicting no change between like cases. Against 24 measured levels of transition metals placed likewise, HSE06 was 0.18 eV off on average (13% of the gap). That passed our check. Against 9 measured levels in insulators, which are less surely assigned, HSE06 gave a value for 7, and was 0.54 eV off on average (8% of the insulator's calculated gap), mostly too low. That missed our marks, but beat predicting no change between like cases. Against 36 measured valence offsets at insulators, HSE06 was 0.73 eV off on average (36% of their size), mostly too low. That missed our marks, but beat predicting no change between like cases. HSE06's isotropic hyperfine couplings were a median of 22% from 9 measured ones. That missed our marks, but beat predicting no change between like cases."], "members": [{"member": "Mo: interstitial O, in charge −1, 3.4 Å into the amorphous HfO₂ from interface 1, monolayer MoS₂ under amorphous HfO₂; in charge −2, 3.3 Å into the amorphous HfO₂ from interface 1, monolayer MoS₂ under amorphous HfO₂ (started beside O166), from the valence edge of monolayer MoS₂", "note": "In HSE06 these two charges are never the lowest together. In HSE06's charge 0 the stack has rebonded well beyond the defect, and an atom over 5 Å away has moved by over 1 Å. Its energy and levels include that rearrangement. In HSE06's charge 0 the whole sheet has slid along the film, as only so small a cell allows. That is in its energy. In HSE06's charge +1 and 0 the added atom has displaced one of the stack's own, which leaves O166 or O128 as the interstitial. In HSE06's charge 0 the atoms that have moved or rebonded reach nearly or right across the cell, so that form may need its own periodic images. ", "HISS": 0.73}, {"member": "W: interstitial O, in charge −1, 3.4 Å into the amorphous HfO₂ from interface 1, monolayer WS₂ under amorphous HfO₂; in charge −2, 3.4 Å into the amorphous HfO₂ from interface 1, monolayer WS₂ under amorphous HfO₂ (started beside O166), from the valence edge of monolayer WS₂", "note": "In HSE06 these two charges are never the lowest together. In charge −2 the atoms ended in different forms in HSE06 and r²SCAN, so part of their difference is one of structure. In HSE06's charge 0 the stack has rebonded well beyond the defect, and an atom over 5 Å away has moved by over 1 Å. Its energy and levels include that rearrangement. In HSE06's charge 0 the whole sheet has slid along the film, as only so small a cell allows. That is in its energy. In HSE06's charge +1 and 0 the added atom has displaced one of the stack's own, which leaves O166 or O128 as the interstitial. In HSE06's charge 0 the atoms that have moved or rebonded reach nearly or right across the cell, so that form may need its own periodic images. ", "TASK": 0.03, "r²SCAN": 0.02}]}]}